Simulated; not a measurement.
{"subject": "a clean grain boundary", "material": "Ir (fcc)", "boundary": "Σ17 (334)[1-10] symmetric tilt boundary", "method": "Plane-wave PAW DFT in our DFT code, at 0 K, without vibrations or spin–orbit coupling. The cell is a periodic bicrystal of 76 atoms, with two equivalent boundaries about 13 Å apart. r²SCAN relaxed its atoms (to 0.01 eV/Å, from a shaken start in place of the program's test for saddles) and its third vector, with the other two held at r²SCAN's bulk lattice. The boundary's energy is the bicrystal's excess over the perfect crystal, on the same k-points in the plane. The work of separation is the energy to part one boundary into two faces in the same repeat, so it has no plastic work and no larger reconstruction. The faces are as the cut leaves them, and may keep part of the boundary. r²SCAN relaxed the faces on a coarser mesh, and their energy is on the bicrystal's. The values in PBEsol and RPBE are single points on r²SCAN's structures, scaled evenly to each method's own bulk volume. The bicrystal's mesh has 88 k-points, a Gaussian smearing of 0.15 eV is extrapolated to none, and the smooth cutoff's middle is 570 eV in r²SCAN, 450 eV in PBEsol and 450 eV in RPBE. The search for lower electronic states was on for these energies.", "search": "Potentials only proposed the structures. 4,336 trials, many with annealing, varied the grains' slide and the boundary's number of atoms, in repeats of up to 2 coincidence cells. Most ran on the learned potential NEP89, and the learned potential PET-MAD ranked the best. The first two searches, which were independent, did not end on the same energy. r²SCAN relaxed 5 candidates, and this is the lowest that ended soundly, or the simplest within 0.003 J/m² plus 0.7% of it. The cut is the weakest that the potential found among 67 flat and wavy ones, with the two weakest compared in r²SCAN.", "lab_check": "This sort missed its lab check, of clean boundaries in metals. The median of three of our higher-energy boundaries stood for a polycrystal. The energies were measured hot, and ours are at 0 K. Works of separation are unchecked.", "our_tests": "These are of samples from all our crystals. Of 62 boundaries searched again, about three times as long and from other seeds, 4 fell by 3 to 5% in energy and no other by over 1%. In 30, grains 1.7 times as thick changed the energy by 1.3% on average (at most 6.5%), and the excess volume by 0.03 Å (10% of its mean). Relaxing 13 again, with no symmetry and the program's own tolerances and test for saddles, left 12 within 0.5%, while one grain of the other transformed. On six, VASP's r²SCAN was within 3% of our DFT code's in the work of separation, and in the energy within 4%, or 0.003 J/m² for a twin of 0.02.", "geometry": {"relation": "The upper grain is the lower one turned by 180° about the boundary's normal.", "disorientation_deg": 61.9, "lower_grain's_directions": {"x": "[1-10]", "y": "[22-3]"}, "r²SCAN_lattice_constants_A": [3.845, 3.845, 3.845], "in_series": ["symmetric tilt about [1-10], at 93.4° (the tilt angle, which is 0° on (001))"]}, "boundary_energy_J_m2": {"r²SCAN": 1.441, "PBEsol": 1.528, "RPBE": 1.298}, "work_of_separation_J_m2": {"r²SCAN": 4.09, "PBEsol": 4.35, "RPBE": 3.29}, "agreement": "The methods agree on the sign of the boundary's energy, and span 16% of r²SCAN's value. The methods agree on the sign of the work of separation, and span 26% of r²SCAN's value.", "r²SCAN_form": {"about": "A bond joins atoms within 3.28 Å. An atom is disturbed if its nearest shells, of twelve or more atoms, lie, as a root mean square, over a tenth of the shortest bond from their places in either grain. A hole's radius is the distance from its middle to the nearest nucleus. Counts are for one boundary.", "excess_volume_A3_per_A2": 0.24, "repeat_in_coincidence_cells": 1, "repeat's_area_A2": 43.1, "the_boundary's_plane_is": "a glide plane", "disturbed_atoms_per_nm2": 27.8, "net_bonds_missing_per_nm2": 13.9, "bonds_cut_in_separation_per_nm2": 37.1, "shortest_distances_A": {"bicrystal": {"Ir–Ir": 2.55}, "bulk": {"Ir–Ir": 2.72}}, "roomiest_hole's_radius_A": {"bicrystal": 2.22, "bulk": 1.92}}, "r²SCAN_sites": {"about": "The 10 most disturbed of the boundary's unlike sites, and then the bulk's.", "columns": ["element", "height_over_the_boundary_A", "in_each_repeat", "bonds", "shortest_bond_A", "mean_bond_A", "voronoi_volume_A3", "bader_charge_e"], "rows": [["Ir", 1.41, 2, 11, 2.55, 2.69, 14.5, -0.03], ["Ir", 0.51, 2, 10, 2.55, 2.64, 14.3, 0.0], ["Ir", 1.59, 2, 12, 2.64, 2.79, 15.3, -0.03], ["Ir", 2.26, 2, 10, 2.57, 2.68, 15.3, 0.01], ["Ir", 1.69, 2, 12, 2.66, 2.75, 14.7, -0.04], ["Ir", 0.79, 2, 11, 2.71, 2.76, 15.9, 0.03], ["Ir", 0.57, 2, 12, 2.67, 2.72, 14.3, 0.02], ["Ir", 4.13, 2, 12, 2.67, 2.75, 14.8, -0.01], ["Ir", 3.99, 2, 12, 2.67, 2.74, 14.4, 0.0], ["Ir", 2.71, 2, 12, 2.62, 2.7, 13.9, -0.03], ["Ir", "bulk", null, 12, 2.72, 2.72, 14.2, 0.0]]}, "r²SCAN_other_forms": [{"repeat_in_coincidence_cells": 1, "boundary_energy_J_m2": 1.494, "excess_volume_A3_per_A2": 0.26}, {"repeat_in_coincidence_cells": 2, "boundary_energy_J_m2": 1.606, "excess_volume_A3_per_A2": 0.29}], "r²SCAN_structure": {"about": "The relaxed bicrystal, in Cartesian Å. One boundary lies at z = 12.77, and the other at about 0.", "cell": [[2.719, 0.0, 0.0], [0.0, 15.853, 0.0], [0.0, 0.0, 25.542]], "atoms": ["Ir 2.04 7.41 0.51", "Ir 0.68 5.11 0.57", "Ir 2.04 2.78 0.79", "Ir 0.68 0.49 1.41", "Ir 0.68 11.45 1.59", "Ir 2.04 13.84 1.69", "Ir 2.04 9.28 2.26", "Ir 0.68 6.97 2.71", "Ir 2.04 4.63 2.89", "Ir 0.68 2.34 3.20", "Ir 2.04 15.83 3.64", "Ir 0.68 13.51 3.99", "Ir 2.04 11.21 4.13", "Ir 0.68 8.88 4.55", "Ir 2.04 6.49 4.96", "Ir 0.68 4.19 5.23", "Ir 2.04 1.88 5.51", "Ir 0.68 15.37 5.93", "Ir 2.04 13.04 6.30", "Ir 0.68 10.74 6.47", "Ir 2.04 8.41 6.84", "Ir 0.68 6.05 7.26", "Ir 2.04 3.73 7.54", "Ir 0.68 1.43 7.81", "Ir 2.04 14.90 8.22", "Ir 0.68 12.57 8.64", "Ir 2.04 10.27 8.78", "Ir 0.68 7.95 9.14", "Ir 2.04 5.58 9.57", "Ir 0.68 3.29 9.88", "Ir 2.04 0.96 10.06", "Ir 0.68 14.50 10.51", "Ir 0.68 9.94 11.08", "Ir 2.04 12.33 11.18", "Ir 2.04 7.44 11.37", "Ir 0.68 5.15 11.98", "Ir 2.04 2.82 12.20", "Ir 0.68 0.52 12.27", "Ir 0.68 8.44 13.28", "Ir 2.04 10.74 13.34", "Ir 0.68 13.07 13.57", "Ir 2.04 15.37 14.18", "Ir 2.04 4.40 14.36", "Ir 0.68 2.01 14.46", "Ir 0.68 6.57 15.03", "Ir 2.04 8.88 15.48", "Ir 0.68 11.22 15.66", "Ir 2.04 13.51 15.98", "Ir 0.68 0.02 16.41", "Ir 2.04 2.34 16.76", "Ir 0.68 4.64 16.90", "Ir 2.04 6.98 17.32", "Ir 0.68 9.36 17.73", "Ir 2.04 11.66 18.00", "Ir 0.68 13.98 18.29", "Ir 2.04 0.48 18.70", "Ir 0.68 2.82 19.07", "Ir 2.04 5.11 19.24", "Ir 0.68 7.45 19.61", "Ir 2.04 9.80 20.03", "Ir 0.68 12.12 20.31", "Ir 2.04 14.42 20.58", "Ir 0.68 0.95 20.99", "Ir 2.04 3.29 21.42", "Ir 0.68 5.58 21.55", "Ir 2.04 7.90 21.91", "Ir 0.68 10.27 22.34", "Ir 2.04 12.56 22.65", "Ir 0.68 14.90 22.83", "Ir 2.04 1.36 23.28", "Ir 2.04 5.92 23.85", "Ir 0.68 3.52 23.95", "Ir 0.68 8.41 24.14", "Ir 2.04 10.71 24.75", "Ir 0.68 13.03 24.97", "Ir 2.04 15.34 25.04"]}, "run_times": ["search for the boundary's low forms, on the learned potential NEP89 (in LAMMPS) and the learned potential PET-MAD, 4 runs: 923 to 1,268 s each on 16 vCPUs (AMD EPYC).", "r²SCAN relaxation of the bulk, in our DFT code (1 atoms): 14 s on 16 vCPUs (AMD EPYC).", "r²SCAN relaxation of one form of the boundary, with single points of it and of the perfect crystal, in our DFT code, 4 runs (76 to 80 atoms): 417 to 612 s each on 16 vCPUs (AMD EPYC).", "r²SCAN relaxation of one form of the boundary, with single points of it and of the perfect crystal, in our DFT code (150 atoms): 1,286 s on 32 vCPUs (AMD EPYC).", "r²SCAN single points of the bicrystal and the perfect crystal, in our DFT code (39 atoms): 2,220 s on 16 vCPUs (AMD EPYC).", "search for the weakest cut, on the learned potential PET-MAD (76 atoms): 150 s on 16 vCPUs (AMD EPYC).", "r²SCAN relaxation and single point of the cleaved cell, in our DFT code, 2 runs (76 atoms): 2,443 to 2,993 s each on 16 vCPUs (AMD EPYC).", "PBEsol relaxation of the bulk, in our DFT code (1 atoms): 16 s on 16 vCPUs (AMD EPYC).", "PBEsol single points of the bicrystal and the perfect crystal, in our DFT code (39 atoms): 680 s on 16 vCPUs (Intel Xeon).", "PBEsol single point of the cleaved cell, in our DFT code (76 atoms): 1,029 s on 16 vCPUs (AMD EPYC).", "RPBE relaxation of the bulk, in our DFT code (1 atoms): 12 s on 16 vCPUs (AMD EPYC).", "RPBE single points of the bicrystal and the perfect crystal, in our DFT code (39 atoms): 782 s on 16 vCPUs (AMD EPYC).", "RPBE single point of the cleaved cell, in our DFT code (76 atoms): 1,109 s on 16 vCPUs (AMD EPYC).", "r²SCAN single points of the bicrystal and the perfect crystal, in our DFT code, in which at least one calculation stopped for want of memory: 1,268 s on 16 vCPUs (AMD EPYC).", "r²SCAN single points of the bicrystal and the perfect crystal, in our DFT code, 2 runs (78 to 150 atoms): 1,729 to 3,662 s each on 32 vCPUs (AMD EPYC, Intel Xeon)."]}